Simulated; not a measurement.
{"formula": "MgTiCu2", "space_group": "Fm-3m", "property": "Bader charges", "method": {"name": "r²SCAN, with Bader's analysis of the density", "program": "our DFT code", "known_error": "In our tests on over 100 crystals, our DFT code's and VASP's mean charges of an element differed by 0.01 e in the median, and by about 0.3 e at most, in perchlorates, where our DFT code's match a calculation with all the electrons."}, "notes": ["A Bader charge is not an oxidation state: in a salt it's usually smaller, and in an alloy it also counts how the atoms share the space.", "Our own script averages the atoms' charges, and gives any maximum of the density on a bond between two like atoms of a non-metal or metalloid to those atoms.", "Electrons between the atoms, as in an electride, count as an atom's unless the density has a maximum there."], "structure": {"cell": {"a": 6.126}, "sites": [["Mg", "4a", 0, 0, 0], ["Ti", "4b", 0.5, 0.5, 0.5], ["Cu", "8c", 0.25, 0.25, 0.25]], "relaxed_in": "r²SCAN", "starting_structure": "a calculated one from the Alexandria database"}, "values": {"mean_charges_e": {"Mg": 1.57, "Ti": 1.26, "Cu": -1.41}, "mean_basin_volumes_Å3": {"Mg": 5.3, "Ti": 11.5, "Cu": 20.3}}, "ground_state": {"method": "r²SCAN", "program": "our DFT code", "energy_above_hull_meV_per_atom": 45, "magnetic_order": "none"}, "run_times": {"this_property": ["Our DFT code, r²SCAN single point with Bader charges (4 atoms, 15×15×15 k-mesh): 9 s on 4 vCPUs (AMD EPYC)."]}}